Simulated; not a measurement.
{"formula": "Cs2RuO4", "space_group": "Pnma", "property": "magnetic ground state among collinear orders", "method": {"name": "r²SCAN", "program": "dft", "known_error": "On insulators without a U in our tests, it told rightly whether a magnet has a net moment or is an antiferromagnet in 124 of 135, missed measured ordered moments by 0.4 μB on average, and gave an order to 9 of 22 that really have none. Its competing phases and elements may have used one too. Put on one zero, their energies agreed within 0.13 meV per atom in nine of ten, but about one magnetic run in fifty ended in another state."}, "notes": ["The moments are spins alone, and a site's is that within a sphere whose radius is about 0.4 of its atom's shortest bond. That holds only a third to three quarters of a 4d or 5d ion's spin.", "A label such as O1 counts that element's sites, in the structure's order."], "caution": "Some of these results are doubtful; see the notes after them.", "values": {"magnetic_order": "antiferromagnetic", "kind_of_order_is_decided_in_this_method": true, "net_moment_μB_per_formula_unit": 0.0, "site_moments_μB": {"Ru": [0.79, -0.79], "O1": [0.18, -0.18], "O2": [0.17, -0.17], "O3": [0.18, -0.18]}, "list_of_orders": [{"order": "the ground state's order (spins opposed in half of the Ru–Ru pairs at 5.34 Å and all at 5.81 Å)", "energy_meV_per_magnetic_atom": -2.5}, {"order": "spins opposed in all of the Ru–Ru pairs at 5.34 Å and all at 5.81 Å", "energy_meV_per_magnetic_atom": -2.2}, {"order": "spins opposed in half of the Ru–Ru pairs at 5.34 Å and half at 5.81 Å", "energy_meV_per_magnetic_atom": -2.1}, {"order": "spins opposed in half of the Ru–Ru pairs at 5.34 Å and none at 5.81 Å", "energy_meV_per_magnetic_atom": -1.4}, {"order": "parallel spins", "energy_meV_per_magnetic_atom": 0}]}, "structure": {"cell": {"a": 8.529, "b": 6.462, "c": 11.503}, "sites": [["Cs", "4c", 0.0105, 0.25, 0.2033], ["Cs", "4c", 0.3351, 0.25, 0.914], ["Ru", "4c", 0.2749, 0.25, 0.5787], ["O", "4c", 0.2029, 0.25, 0.4334], ["O", "4c", 0.4815, 0.25, 0.5826], ["O", "8d", 0.1986, 0.0261, 0.6477]], "relaxed_in": "r²SCAN", "starting_structure": "a calculated one from the Materials Project"}, "ground_state": {"method": "r²SCAN", "program": "dft", "energy_above_hull_meV_per_atom": 0}, "notes_on_the_results": {"notes": ["By their coarse meshes of k-points, the list's energies can be several meV off.", "Spins are opposed in half of the Ru–Ru pairs at 5.34 Å and in all at 5.81 Å. The spins form (210) layers 1.4 to 2.1 Å apart, two up and two down.", "This is the lowest state found from 11 collinear starts. The list's distances and energies, per Ru, are from rougher runs with fewer k-points, on the structure relaxed from parallel spins. With the full k-points, and relaxed only where that promised a gain, this state lies 2.5 meV per Ru below parallel spins. Relaxing this order promised next to no gain, so its structure is the one to which the parallel start relaxed. The list leaves out further states, from −1.2 up.", "Without a U, the gap in r²SCAN of a compound with moments on an open d shell can be several times too narrow.", "The ground state leaves out spin–orbit coupling, which is strong on Ru, and can change or remove the moments, and with them the order and any gap."]}}